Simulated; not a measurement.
{"formula": "YTeCl", "space_group": "Pmmn", "property": "relaxed structure and formation energy", "method": {"name": "r²SCAN+rVV10", "program": "dft", "known_error": "On layered crystals in our tests, it missed measured formation enthalpies by 0.08 eV per atom and volumes by 1.9% on average. Its competing phases and elements may have used any of our builds. Put on one zero, their energies agreed within 0.13 meV per atom in nine of ten, but about one magnetic run in fifty ended in another state."}, "notes": ["The values with spin–orbit coupling rest on a further run, with no atom moved. All the others leave it out.", "The hull is built from a list of measured and predicted phases of these elements, in the same method. Most of those were relaxed by a learned potential and then loosely by DFT, which in a few left the potential's cell as it was.", "In our tests the cohesive energies of 22 transition metals missed by 0.4 eV per atom on average, and a compound carries its elements' errors in proportion.", "The gap in r²SCAN+rVV10 is typically 20 to 30% too narrow, by our tests."], "structure": {"origin_choice": 2, "cell": {"a": 4.15, "b": 6.07, "c": 7.839}, "sites": [["Y", "2a", 0.25, 0.25, 0.1563], ["Te", "2b", 0.25, 0.75, 0.135], ["Cl", "2b", 0.25, 0.75, 0.631]], "relaxed_in": "r²SCAN+rVV10", "before_relaxation": {"source": "a calculated one, made by putting other elements into a structure from the Materials Project or the Crystallography Open Database and relaxing it with the learned potential PET-OMat", "space_group": "Pmmn", "origin_choice": 2, "cell": {"a": 4.177, "b": 6.117, "c": 8.812}, "sites": [["Y", "2a", 0.25, 0.25, 0.1394], ["Te", "2b", 0.25, 0.75, 0.1209], ["Cl", "2b", 0.25, 0.75, 0.6716]]}}, "values": {"formation_energy_eV_per_atom": -2.094, "energy_above_hull_meV_per_atom": 44, "cohesive_energy_eV_per_atom": 4.81, "band_gap_eV": 1.49, "gap_is_direct": false, "least_direct_gap_eV": 1.79, "density_g_per_cm3": 4.24, "volume_Å3_per_atom": 32.92, "magnetic_order": "none", "formation_energy_with_spin_orbit_eV_per_atom": -2.089, "band_gap_with_spin_orbit_eV": 1.41, "least_direct_gap_with_spin_orbit_eV": 1.7, "dimensions_of_bonding": 2, "is_polar": false, "nearest_neighbours_Å": {"Y–Cl": 2.66, "Y–Te": 3.04}, "neighbours": {"Y": "2 Cl at 2.66 Å (102° apart) and 4 Te (2 at 3.04 and 2 at 3.09 Å) [YCl₂Te₄ octahedron, angles 85 to 102°]", "Te": "4 Y (2 at 3.04 and 2 at 3.09 Å)", "Cl": "2 Y at 2.66 Å (102° apart)"}, "lowest_mixture_of_other_formulas": [{"formula": "Y2Te3", "space_group": "Fddd", "share_of_atoms": 0.556, "formation_energy_eV_per_atom": -1.685, "structure_is_from": "the Materials Project"}, {"formula": "YCl3", "space_group": "Cmcm", "share_of_atoms": 0.444, "formation_energy_eV_per_atom": -2.705, "structure_is_from": "our own calculations"}], "energy_above_that_mixture_meV_per_atom": 44}, "notes_on_the_results": {"notes": ["DFT reaches this structure both by itself and after a learned potential has taken the relaxation's first steps. No distortion of lower symmetry was looked for, except any that an order of spins or orbitals brings, so the crystal may be unstable against one.", "Through its 4 Te and 2 Cl, Y shares edges with 6 Y, and corners with 2 Y (Y–Te–Y 174°).", "The strongest bonds, judged by their lengths, form layers, and the shortest contact between those is Te–Cl at 3.89 Å.", "The formation energy is relative to hcp Y (ferromagnetic in r²SCAN+rVV10, unlike the real metal; the moments lower that metal by about 40 meV per Y atom), trigonal Te and Cl₂ molecules.", "Another structure of this formula, one built by analogy with a form of NdTeCl, in space group P4/nmm, lies 14 meV per atom below the crystal. That structure has a formation energy of −2.108 eV per atom and 25.1 Å³ per atom, and is listed with 6 atoms in its primitive cell. On its own mesh of k-points, that structure's gap is 0.9 eV in r²SCAN+rVV10 (a full calculation, which looks between those k-points, may find it up to 1 eV narrower, or closed).", "The YCl₃ in the mixture lies 29 meV per atom below a measured form, which is in space group C2/m (COD 1528118).", "No moments survive from a start with parallel spins.", "The band gap is indirect, from the zone-boundary point k = (0, 0, 0.5) to the zone-boundary point k = (0.5, 0, 0). The least direct gap lies at Γ. Here k is in the reciprocal axes of the conventional cell."]}, "run_times": {"relaxation_and_ground_state": ["r²SCAN+rVV10 single point, 3 runs (6 atoms): from 7 s (36 k-points) to 10 s (54 k-points, spin-polarised) on 4 vCPUs, summing to 26 s.", "r²SCAN+rVV10 relaxation, 3 runs (6 atoms): from 7 s (36 k-points, 2 steps) to 30 s (54 k-points, 8 steps) on 4 vCPUs, summing to 62 s.", "r²SCAN+rVV10 relaxation (6 atoms, 200 k-points, 5 steps): 6 s on 16 vCPUs (AMD EPYC).", "r²SCAN+rVV10 single point with band energies, 3 runs (6 atoms, 54 k-points): from 6 s (bands at 7 k-points) to 10 s (bands at 87 k-points) on 4 vCPUs (AMD EPYC), summing to 23 s.", "r²SCAN+rVV10+SOC single point with band energies (6 atoms, 36 k-points, bands at 12 k-points): 10 s on 4 vCPUs (AMD EPYC).", "Together these used 9.7 vCPU-minutes."]}}